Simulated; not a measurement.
{"formula": "Ba2BiZnO6", "space_group": "Fm-3m", "property": "magnetic ordering temperature, exchange couplings and magnons", "method": {"name": "r²SCAN linear response, with a classical Monte Carlo", "program": "The DFT code and UppASD 6.0.2", "known_error": "Our tests had too few crystals with such spins to give its error, but a weak ferromagnet's temperature can be over ten times too high."}, "notes": ["These values belong to the calculated collinear order, which may well not be the real one, and another order would have others.", "The spins are turned slightly, with all the electrons free to relax, and the energy is mapped on E = −Σ J e·e over pairs of unit vectors, so a positive J favours parallel spins.", "The response is on a k-mesh of 729 points, with 112 empty bands and a smearing of 0.1 eV.", "The Curie–Weiss temperature is much rougher than an ordering temperature, and can have the wrong sign where couplings compete.", "The values leave out spin–orbit coupling.", "The remaining notes are on the crystal's structure and ground state.", "r²SCAN can give a metal moments that are too large, or that the real one lacks, and can choose the wrong order."], "caution": "Some of these results are doubtful; see the notes after them.", "values": {"curie_temperature_K": null}, "structure": {"cell": {"a": 8.306}, "sites": [["Ba", "8c", 0.25, 0.25, 0.25], ["Bi", "4a", 0, 0, 0], ["Zn", "4b", 0.5, 0.5, 0.5], ["O", "24e", 0.2522, 0, 0]], "relaxed_in": "r²SCAN", "starting_structure": "a calculated one from the Open Quantum Materials Database"}, "ground_state": {"method": "r²SCAN", "program": "dft", "energy_above_hull_meV_per_atom": 69, "magnetic_order": "ferromagnetic"}, "notes_on_the_results": {"notes": ["None of the figures below is given as a value, since its spins lie on molecules or small clusters, whose atoms turn together, and the model takes each atom for a spin of its own.", "An oxide or a halide without a gap is often a false metal, whose couplings can be far from the real crystal's.", "In this calculation it is a metal. Its spins are O 0.15 μB, with what they induce around them.", "The chief couplings in meV, each with the first atom's number of such neighbours: O–O +2.69 (4 at 2.91 Å), +1.70 (4 at 2.96 Å), +3.02 (1 at 4.12 Å), +0.56 (4 at 4.15 Å), +5.03 (1 at 4.19 Å), +0.83 (8 at 5.87 Å), +0.13 (4 at 5.87 Å). They are chosen by strength, number and nearness, and the strongest left out is O–O −0.68 (2 at 8.31 Å), −0.20 (4 at 8.31 Å).", "All of one atom's couplings add up to: O +34.0 meV. The model fades them out between 7 and 14 Å, and each sum is of the faded ones, though the chief couplings are given whole.", "In the model this order is stable against every small turn, so no spiral, canting or other order lies lower.", "In a classical Monte Carlo (UppASD) it orders at 111 K, against 132 K in mean field. Moments this small change their size as they turn, which the model leaves out, so the temperatures may be wrong by a factor of two or more. The Curie–Weiss temperature is +132 K.", "Magnons, by UppASD's linear spin-wave theory without anisotropy: their band is 628 meV wide, and the stiffness D of ħω = Dq² is 1150 meV Å². That is an exchange stiffness A of 2.9 pJ/m. The higher magnons would be broadened by the electrons' spin flips. The model holds these small moments at a fixed size, so its magnons may be far off.", "The remaining notes are on the crystal's structure and ground state.", "The crystal's carriers and moments are those of holes in its anions' p bands. A functional without exact exchange spreads such holes too far, and so can a hybrid on the same symmetric structure. A real crystal would probably trap them, on single anions or in bonds between two, and not be a magnetic metal."]}, "run_times": {"this_property": ["r²SCAN single point (10 atoms, 5×5×5 k-mesh, spin-polarised, light settings): 7 s on 4 vCPUs (AMD EPYC).", "r²SCAN single point with exchange couplings (10 atoms, 9×9×9 k-mesh, spin-polarised): 6.5 min on 16 vCPUs (AMD EPYC).", "UppASD, classical Heisenberg Monte Carlo temperature scan with the model's ground state and spin waves (6 spins and 1,422 couplings per cell, supercells of some thousands of spins): 26 s on 16 vCPUs (Intel Xeon).", "Together these used 1.9 vCPU-hours."]}}